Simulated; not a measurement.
{"formula": "Pb3V4O3F19", "space_group": "Cc", "property": "band gap and magnetic moments under pressure", "method": {"name": "r²SCAN+U (U = 1 eV on V), from cells of slightly less and more volume with the shape and atoms relaxed, at 0 K", "program": "dft", "known_error": "In our tests of r²SCAN on nine mostly stiff crystals without moments, the gap's dE/d ln V was on average 1.0 eV from the measured one and its dE/dP 7 meV per GPa, though a soft crystal's error per GPa can be many times that, and those tests say nothing of a magnet's slopes."}, "notes": ["The slopes leave out spin–orbit coupling, which can change them.", "The remaining notes are on the crystal's structure and ground state.", "In our tests on five chlorides and bromides, the gap in r²SCAN with a U was up to 1.5 eV too narrow. We have tested no fluoride, whose gap may be several eV too narrow.", "r²SCAN+U can choose the wrong magnetic order, or give one to a crystal that really has none.", "A U can give moments to a compound with one d electron that really has none, as it does the metal SrVO₃, and VO₂, whose ions really pair.", "With a U, an order of the d orbitals can distort a crystal far more than it really does."], "caution": "Some of these results are doubtful; see the notes after them.", "structure": {"cell": {"a": 10.189, "b": 17.669, "c": 8.97, "beta": 90.79}, "sites": [["Pb", "4a", 0, 0.037, 0], ["Pb", "4a", 0.0759, 0.2686, 0.0163], ["Pb", "4a", 0.1941, 0.3079, 0.5105], ["V", "4a", 0.1951, 0.4643, 0.169], ["V", "4a", 0.2387, 0.1172, 0.6732], ["V", "4a", 0.3456, 0.1494, 0.1768], ["V", "4a", 0.4269, 0.3329, 0.8905], ["O", "4a", 0.0915, 0.4937, 0.7625], ["O", "4a", 0.3348, 0.0764, 0.2712], ["O", "4a", 0.3558, 0.0854, 0.7654], ["F", "4a", 0.0173, 0.0998, 0.283], ["F", "4a", 0.0742, 0.1786, 0.5186], ["F", "4a", 0.0984, 0.0689, 0.763], ["F", "4a", 0.0992, 0.419, 0.0256], ["F", "4a", 0.1889, 0.201, 0.7742], ["F", "4a", 0.1985, 0.3705, 0.2596], ["F", "4a", 0.2025, 0.1366, 0.0494], ["F", "4a", 0.2147, 0.0485, 0.5277], ["F", "4a", 0.2439, 0.457, 0.5438], ["F", "4a", 0.2451, 0.2196, 0.2695], ["F", "4a", 0.2796, 0.3439, 0.7692], ["F", "4a", 0.3322, 0.182, 0.5488], ["F", "4a", 0.3403, 0.2677, 0.0111], ["F", "4a", 0.3502, 0.4823, 0.2692], ["F", "4a", 0.3679, 0.4125, 0.0135], ["F", "4a", 0.4258, 0.3335, 0.4831], ["F", "4a", 0.4585, 0.1264, 0.0323], ["F", "4a", 0.4869, 0.1977, 0.2667], ["F", "4a", 0.4866, 0.2523, 0.7767]], "relaxed_in": "r²SCAN+U (U = 1 eV on V)", "starting_structure": "a calculated one from the Materials Project"}, "values": {"gap_slope_with_pressure_meV_per_GPa": -21.7, "gap_slope_with_log_volume_eV": 0.65, "least_direct_gap_slope_with_log_volume_eV": 0.68, "log_moment_slope_with_log_volume": null, "hydrostatic_bulk_modulus_GPa": 29.8}, "ground_state": {"method": "r²SCAN+U", "program": "dft", "energy_above_hull_meV_per_atom": 0, "band_gap_eV": 1.48, "band_gap_with_spin_orbit_eV": 1.48, "magnetic_order": "ferromagnetic", "kind_of_order_is_decided_in_this_method": false}, "notes_on_the_results": {"notes": ["With 2% less and more volume (steps of 0.02 in ln V), and the shape and atoms relaxed, in the same magnetic order, the pressure changes by +0.66 and −0.53 GPa, which is a bulk modulus of 29.8 GPa. Each 1% of volume changes a by 0.39%, b by 0.37% and c by 0.24%, and the angles too.", "The r²SCAN+U gap changes by −12 meV when squeezed and by +14 meV when stretched, so dE/d ln V is 0.65 eV and dE/dP is −21.7 meV per GPa.", "The least direct gap changes by −13 meV when squeezed and by +14 meV when stretched, so its dE/d ln V is 0.68 eV and its dE/dP is −22.6 meV per GPa.", "The moments are too weak for a slope, at 0.041 μB per atom. From the squeezed cell to the stretched one, the integral of the spin density's size is 0.040, 0.041 and 0.041 μB per atom.", "Its elastic constants didn't settle whether the structure is mechanically stable, and these results are for it with its symmetry kept.", "A slope of under 1 eV in the volume is within the method's error, so even its sign is unsure.", "The remaining notes are on the crystal's structure and ground state.", "The crystal's relaxation began in space group P31c with 58 atoms in the primitive cell, and didn't keep that symmetry.", "The magnetic order is undecided, since the lowest states are too close to rank with confidence. The spins lie 7.4 Å or more apart and hardly couple, so they would be paramagnetic at all but the lowest temperatures."]}, "run_times": {"this_property": ["r²SCAN+U relaxation in a fixed cell, 7 runs (58 atoms, 60 k-points, spin-polarised): from 4.9 min (1 step) to 26 min (7 steps) on 16 vCPUs (Intel Xeon), summing to 1.9 h.", "r²SCAN+U single point with band energies, 3 runs (58 atoms, 60 k-points, bands at 42 k-points, spin-polarised): 4.3 to 5.1 min each on 16 vCPUs (Intel Xeon), summing to 14 min.", "Together these used 34 vCPU-hours."]}}